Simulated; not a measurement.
{"series": "Loss of an alkene from X in LuX3, in the gas", "what_changes": "the ligand X", "about": "These values are gathered from the members' own records, and the series may have further members that aren't given here. A pair of members is compared in the methods that have both. The methods disagree on it if two put it in opposite orders, each by more than any stated margin, and it's otherwise too close to tell if one is within that margin. Signs are counted likewise. A percentage is null where the mean size is within the margin. Agreement between methods doesn't show that they're right.", "quantities": [{"quantity": "the reaction's enthalpy at 298 K, in kJ/mol", "methods_and_checks": ["Single points, in Gaussian bases, on PBE0-D3(BJ) structures, with shared vibrational and spin–orbit terms. CCSD(T) is in a triple-zeta basis, with MP2's correction to quadruple zeta. A member may never have been made. The check that follows covers only the members that are marked as within it. On 16 measured enthalpies of reductive elimination (of H2, CH4, SiH4 or a halogen, mostly from groups 13 and 14), ωB97M-V is off by a mean of 11 kJ/mol (3.7%), and passes the marks that were set beforehand."], "members": [{"member": "Lu(NEtMe)3 (X = NEtMe, ethylmethylamido)", "ωB97M-V": 83.7, "PBE0-D3(BJ)": 99.8, "r²SCAN-D4": 93.4, "ωB97M(2)": 88.0, "CCSD(T)": 81.6}, {"member": "Lu(NEt2)3 (X = NEt2, diethylamido)", "ωB97M-V": 83.4, "PBE0-D3(BJ)": 97.7, "r²SCAN-D4": 89.8, "ωB97M(2)": 86.3}, {"member": "Lu(OEt)3 (X = OEt, ethoxo)", "ωB97M-V": 56.2, "PBE0-D3(BJ)": 71.3, "r²SCAN-D4": 64.7, "ωB97M(2)": 59.0, "CCSD(T)": 53.6}, {"member": "Lu(OiPr)3 (X = OiPr, isopropoxo)", "ωB97M-V": 61.9, "PBE0-D3(BJ)": 72.7, "r²SCAN-D4": 67.8, "ωB97M(2)": 65.7, "CCSD(T)": 61.7}, {"member": "Lu(OtBu)3 (X = OtBu, tert-butoxo)", "ωB97M-V": 65.2, "PBE0-D3(BJ)": 71.4, "r²SCAN-D4": 68.4, "ωB97M(2)": 69.7}], "agreement": {"margin": 4.0, "all methods": {"on_each_member's_sign": {"agree": 5, "disagree": 0}, "on_each_pair's_order": {"agree": 6, "disagree": 0, "too_close_to_tell": 4}}, "PBE0-D3(BJ) against ωB97M-V": {"on_each_member's_sign": {"agree": 5, "disagree": 0}, "on_each_pair's_order": {"agree": 6, "disagree": 0, "too_close_to_tell": 4}, "mean_difference": 12.5, "mean_absolute_difference_as_percent_of_the_mean_size": 17.8, "mean_absolute_difference_in_changes_between_members_as_percent_of_their_mean_size": 31.5}, "r²SCAN-D4 against ωB97M-V": {"on_each_member's_sign": {"agree": 5, "disagree": 0}, "on_each_pair's_order": {"agree": 6, "disagree": 0, "too_close_to_tell": 4}, "mean_difference": 6.74, "mean_absolute_difference_as_percent_of_the_mean_size": 9.6, "mean_absolute_difference_in_changes_between_members_as_percent_of_their_mean_size": 20.4}, "ωB97M(2) against ωB97M-V": {"on_each_member's_sign": {"agree": 5, "disagree": 0}, "on_each_pair's_order": {"agree": 8, "disagree": 0, "too_close_to_tell": 2}, "mean_difference": 3.66, "mean_absolute_difference_as_percent_of_the_mean_size": 5.2, "mean_absolute_difference_in_changes_between_members_as_percent_of_their_mean_size": 6.3}, "CCSD(T) against ωB97M-V": {"on_each_member's_sign": {"agree": 3, "disagree": 0}, "on_each_pair's_order": {"agree": 3, "disagree": 0}, "mean_difference": -1.63, "mean_absolute_difference_as_percent_of_the_mean_size": 2.4, "mean_absolute_difference_in_changes_between_members_as_percent_of_their_mean_size": 8.7}}}, {"quantity": "the saddle point's enthalpy over the separate reactants at 298 K, in kJ/mol", "methods_and_checks": ["Single points, in Gaussian bases, on PBE0-D3(BJ) structures, with shared vibrational and spin–orbit terms. CCSD(T) is in a triple-zeta basis, with MP2's correction to quadruple zeta. A member may never have been made. The check that follows covers only the members that are marked as within it. A check on 9 measured activation energies (of β-hydride elimination from alkyls of B, Al and Ga, and of the decay of SiH4, Si2H6 and GeH4) missed its marks, as only 5 gave a saddle in PBE0. With ωB97M-V added for such saddles, 9 of the same cases give one, and ωB97M-V is off by a mean of 10 kJ/mol (6.3%), and most on Si2H6, whose saddle lies under its products. Its changes between like molecules are 83% off, and too few are clear for a verdict."], "members": [{"member": "Lu(OEt)3 (X = OEt, ethoxo)", "ωB97M-V": 274.8, "PBE0-D3(BJ)": 271.8, "r²SCAN-D4": 264.7, "ωB97M(2)": 277.1, "CCSD(T)": 278.5}, {"member": "Lu(OiPr)3 (X = OiPr, isopropoxo)", "ωB97M-V": 274.2, "PBE0-D3(BJ)": 268.7, "r²SCAN-D4": 258.0, "ωB97M(2)": 275.6, "CCSD(T)": 277.8}, {"member": "Lu(OtBu)3 (X = OtBu, tert-butoxo)", "ωB97M-V": 272.3, "PBE0-D3(BJ)": 264.9, "r²SCAN-D4": 249.8, "ωB97M(2)": 272.6}], "agreement": {"margin": 4.0, "all methods": {"on_each_member's_sign": {"agree": 3, "disagree": 0}, "on_each_pair's_order": {"agree": 0, "disagree": 0, "too_close_to_tell": 3}}, "PBE0-D3(BJ) against ωB97M-V": {"on_each_member's_sign": {"agree": 3, "disagree": 0}, "on_each_pair's_order": {"agree": 0, "disagree": 0, "too_close_to_tell": 3}, "mean_difference": -5.3, "mean_absolute_difference_as_percent_of_the_mean_size": 1.9, "mean_absolute_difference_in_changes_between_members_as_percent_of_their_mean_size": null}, "r²SCAN-D4 against ωB97M-V": {"on_each_member's_sign": {"agree": 3, "disagree": 0}, "on_each_pair's_order": {"agree": 0, "disagree": 0, "too_close_to_tell": 3}, "mean_difference": -16.3, "mean_absolute_difference_as_percent_of_the_mean_size": 5.9, "mean_absolute_difference_in_changes_between_members_as_percent_of_their_mean_size": null}, "ωB97M(2) against ωB97M-V": {"on_each_member's_sign": {"agree": 3, "disagree": 0}, "on_each_pair's_order": {"agree": 0, "disagree": 0, "too_close_to_tell": 3}, "mean_difference": 1.33, "mean_absolute_difference_as_percent_of_the_mean_size": 0.5, "mean_absolute_difference_in_changes_between_members_as_percent_of_their_mean_size": null}, "CCSD(T) against ωB97M-V": {"on_each_member's_sign": {"agree": 2, "disagree": 0}, "on_each_pair's_order": {"agree": 0, "disagree": 0, "too_close_to_tell": 1}, "mean_difference": 3.65, "mean_absolute_difference_as_percent_of_the_mean_size": 1.3, "mean_absolute_difference_in_changes_between_members_as_percent_of_their_mean_size": null}}}]}